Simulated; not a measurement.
{"formula": "CuNbTe2", "space_group": "P2_1/m", "property": "vacancy", "of": {"defect": "Nb vacancy", "charge": 0}, "method": {"name": "r²SCAN supercell, relaxed in a fixed cell", "program": "dft", "known_error": "In 25 pure metals the vacancy's energy was 0.3 eV from the measured one on average and up to 1.1 eV off; no alloy or metallic compound was checked, and of magnetic compounds only two oxides, whose O vacancies were 0.3 and 0.9 eV too high."}, "notes": ["It is in a supercell of 48 atoms that repeats every 10.3 Å.", "In the compound the chemical potential of Nb is at most its element's, and wherever it is lower, the vacancy costs less by as much.", "The values leave out spin–orbit coupling."], "values": {"formation_energy_with_its_atom_put_in_its_element_eV": 1.58, "the_same_with_no_atom_moved_eV": 2.04, "element_as": "bcc Nb (space group Im-3m)", "change_of_net_moment_muB": 0.0}, "structure": {"cell": {"a": 6.784, "b": 3.851, "c": 7.32, "beta": 108.41}, "sites": [["Cu", "2e", 0.1032, 0.25, 0.092], ["Nb", "2e", 0.3262, 0.25, 0.5059], ["Te", "2e", 0.506, 0.25, 0.2134], ["Te", "2e", 0.9941, 0.25, 0.7088]], "relaxed_in": "r²SCAN", "starting_structure": "a calculated one from the Materials Project"}, "ground_state": {"method": "r²SCAN", "program": "dft", "energy_above_hull_meV_per_atom": 24, "magnetic_order": "none"}, "notes_on_the_results": {"notes": ["Relaxing moves the nearest atoms: 6 Te by between 0.26 Å inwards and 0.01 Å outwards; 1 Cu by 0.10 Å inwards; 2 Nb by 0.19 Å outwards.", "A learned potential (PET-OMat) gave DFT its first guess, and found no other low minimum by pushing the atoms around this vacancy. From the undistorted crystal, DFT reached the same energy."]}, "run_times": {"this_property": ["The learned potential PET-OMat, relaxations of a supercell with a vacancy (47 atoms, 1 defect position): 37 s on 16 vCPUs (AMD EPYC).", "r²SCAN relaxation in a fixed cell, 3 runs (18 k-points): from 64 s (47 atoms, 6 steps) to 69 s (47 atoms, 5 steps) on 16 vCPUs (AMD EPYC), summing to 3.3 min.", "r²SCAN single point, 6 runs (47 atoms): from 44 s (18 k-points) to 4.1 min (150 k-points) on 16 vCPUs (AMD EPYC), summing to 11 min.", "r²SCAN single point, 2 runs (8 atoms): 19 s (108 k-points) and 1.9 min (900 k-points) on 4 vCPUs (Intel Xeon 6975P-C).", "Together these used 4.1 vCPU-hours.", "Its runs, timed or not, include those on the perfect crystal, but not any shared ones behind its element's energy."]}}